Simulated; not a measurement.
{"material": "amorphous Mg₀.₆Hf₀.₄O₁.₄ on SiGe", "family": "amorphous insulators on silicon, germanium and other cubic channels", "design": {"channel": "SiGe", "host": "Mg", "guest": "Hf", "share": 0.4, "nitrogen": 0}, "what": "one periodic stack of amorphous Mg₀.₆Hf₀.₄O₁.₄ and SiGe(001), with two interfaces", "formula": "Hf22Mg33Ge44O93Si44", "method": "A stack is periodic, with two abrupt interfaces on SiGe(001), and has no native oxide, interlayer, hydrogen or fixed charge. The insulator has just enough extra anions to take the electrons of the faces' cut bonds. The channel is an unstrained, ordered cell of eight atoms, and not a random alloy. The insulator was melted and quenched between the faces by the learned potential PET-MAD, with every mass set to 25 u, under restraints that keep the channel whole, its back bonds free of anions, the anions apart and the film unpolarised. Then r²SCAN relaxed it for up to about eight steps at one k-point, with the channel's inner planes held, and lined up the two sides by the potentials at their atoms. The insulator's edges are medians over 6 cells of the glass alone, which PET-MAD quenched and r²SCAN relaxed. They are from PBE0 with 1/ε∞ of exact exchange, in one snapshot of PET-MAD's zero-point and 300 K vibrations. The channel's edges are HSE06's at r²SCAN's lattice, with the valence edge raised as spin–orbit coupling raises r²SCAN's. The code is our DFT code, but for the channel's lattice and spin–orbit shift and the glass's ε∞, which are VASP's.", "check_against_measurements": {"summary": "This method failed its check, against internal photoemission from one group on 12 channels and photoemission from seven groups on silicon. Between channels, a change in the insulator's conduction edge over the channel's valence edge was 0.68 eV off (root mean square), where 0.5 was allowed and predicting no change gives 0.70. A change of insulator was 0.69 eV off for electrons, against 0.64, and 0.87 for holes, against 0.92. Without silica, both were about twice as far off as predicting no change. Against internal photoemission, the conduction edges of insulators other than silica lay 0.5 eV too low on silicon, on average, and 0.5 eV too high on germanium. Barriers for holes were 0.7 eV too high on average, and Al₂O₃'s and HfO₂'s on silicon 0.9 to 2.3 eV too high. Nine of the alloy channels weren't compared, SiGe among them. The channel's gap, which the barrier for electrons subtracts, is unchecked, as are the density, the permittivity and the bonds.", "properties": {}}, "caveats": ["The potential feels no long-range field, and it sets where the ions near the interface end up, and so the interface's dipole. Melting eight pairs again in r²SCAN moved their mean barriers by up to 0.7 eV, and the standard errors leave that out.", "A stack has a gap if r²SCAN gives it over 0.3 eV at its one k-point. The others are averaged in, and the mean is unsound if they are the majority.", "By our own rule, a cell is partly crystallised if its cations' strongest Bragg peak is over half a perfect crystal's. Glassy ones have 0.15 to 0.4 of it, and some lie between.", "The hybrid's gaps of these glasses can miss those of real films by about 2 eV either way. Silica's is 9.9 eV against a measured 8.9 (Afanas'ev and Stesmans, 2000)."], "this_stack": {"electron_barrier_ev": 1.807, "hole_barrier_ev": 3.528, "r2scan_gap_at_one_k_point_ev": 0.801}, "mean_of_all_stacks": {"electron_barrier_ev": 1.997, "hole_barrier_ev": 3.338, "percent_with_a_gap": 100.0}, "partly_crystallised": false, "strongest_bragg_peak_of_the_cations": 0.38, "mean_atom_of_the_channel_faces": {"bonds_to_insulator_anions": 2.062, "bonds_to_insulator_cations": 0.062, "bonds_along_the_face": 0.0, "share_with_under_four_bonds": 0.062}, "largest_force_left_ev_angstrom": 0.381, "quench_ps": 13.8, "structure_from_learned_potential": {"lattice_angstrom": [[11.106, 0.0, 0.0], [0.0, 11.106, 0.0], [0.0, 0.0, 31.025]], "sites_fractional": [["Si", 0.021, 0.02, 0.4488], ["Ge", 0.232, 0.2307, 0.4431], ["Si", 0.9829, 0.4738, 0.4509], ["Ge", 0.2754, 0.759, 0.4494], ["Si", 0.484, 0.9788, 0.4519], ["Ge", 0.7723, 0.264, 0.4448], ["Si", 0.5454, 0.4939, 0.478], ["Ge", 0.7283, 0.7194, 0.4494], ["Si", 0.1174, 0.3761, 0.4023], ["Ge", 0.3824, 0.1164, 0.4035], ["Si", 0.1244, 0.8737, 0.4059], ["Ge", 0.3968, 0.6045, 0.4089], ["Si", 0.6123, 0.3821, 0.4108], ["Ge", 0.8865, 0.1224, 0.4013], ["Si", 0.6199, 0.8726, 0.406], ["Ge", 0.8772, 0.6119, 0.4039], ["Si", 0.0038, 0.2506, 0.3567], ["Ge", 0.2461, 0.9973, 0.3585], ["Si", 0.0015, 0.748, 0.3606], ["Ge", 0.2496, 0.506, 0.3604], ["Si", 0.5035, 0.2519, 0.3611], ["Ge", 0.7462, 0.9985, 0.3601], ["Si", 0.4998, 0.7453, 0.3602], ["Ge", 0.7392, 0.4966, 0.3597], ["Si", 0.1223, 0.125, 0.3132], ["Ge", 0.3778, 0.375, 0.3132], ["Si", 0.1223, 0.625, 0.3132], ["Ge", 0.3778, 0.875, 0.3132], ["Si", 0.6223, 0.125, 0.3132], ["Ge", 0.8778, 0.375, 0.3132], ["Si", 0.6223, 0.625, 0.3132], ["Ge", 0.8778, 0.875, 0.3132], ["Si", 0.0027, 0.0, 0.2685], ["Ge", 0.2472, 0.25, 0.2685], ["Si", 0.0027, 0.5, 0.2685], ["Ge", 0.2472, 0.75, 0.2685], ["Si", 0.5027, 0.0, 0.2685], ["Ge", 0.7472, 0.25, 0.2685], ["Si", 0.5027, 0.5, 0.2685], ["Ge", 0.7472, 0.75, 0.2685], ["Si", 0.1223, 0.375, 0.2237], ["Ge", 0.3778, 0.125, 0.2237], ["Si", 0.1223, 0.875, 0.2237], ["Ge", 0.3778, 0.625, 0.2237], ["Si", 0.6223, 0.375, 0.2237], ["Ge", 0.8778, 0.125, 0.2237], ["Si", 0.6223, 0.875, 0.2237], ["Ge", 0.8778, 0.625, 0.2237], ["Si", 0.0027, 0.25, 0.179], ["Ge", 0.2472, 0.0, 0.179], ["Si", 0.0027, 0.75, 0.179], ["Ge", 0.2472, 0.5, 0.179], ["Si", 0.5027, 0.25, 0.179], ["Ge", 0.7472, 0.0, 0.179], ["Si", 0.5027, 0.75, 0.179], ["Ge", 0.7472, 0.5, 0.179], ["Si", 0.1223, 0.125, 0.1342], ["Ge", 0.3778, 0.375, 0.1342], ["Si", 0.1223, 0.625, 0.1342], ["Ge", 0.3778, 0.875, 0.1342], ["Si", 0.6223, 0.125, 0.1342], ["Ge", 0.8778, 0.375, 0.1342], ["Si", 0.6223, 0.625, 0.1342], ["Ge", 0.8778, 0.875, 0.1342], ["Si", 0.001, 0.0004, 0.0889], ["Ge", 0.241, 0.2566, 0.0887], ["Si", 0.0056, 0.4988, 0.0898], ["Ge", 0.2492, 0.7444, 0.0874], ["Si", 0.5033, 0.0016, 0.0901], ["Ge", 0.747, 0.2491, 0.0926], ["Si", 0.5013, 0.5034, 0.0863], ["Ge", 0.7453, 0.7507, 0.0893], ["Si", 0.1254, 0.3848, 0.0411], ["Ge", 0.3754, 0.1296, 0.0484], ["Si", 0.1073, 0.8606, 0.0456], ["Ge", 0.3776, 0.6245, 0.0359], ["Si", 0.624, 0.3648, 0.0467], ["Ge", 0.876, 0.1337, 0.0469], ["Si", 0.6215, 0.8764, 0.0445], ["Ge", 0.8896, 0.6369, 0.0471], ["Si", 0.9738, 0.2773, 0.0017], ["Ge", 0.252, 0.9882, 0.0086], ["Si", 0.0304, 0.7476, 0.9828], ["Ge", 0.2345, 0.5144, 0.9841], ["Si", 0.5211, 0.2211, 0.0028], ["Ge", 0.7375, 0.0184, 0.0004], ["Si", 0.4801, 0.7914, 0.9953], ["Ge", 0.7681, 0.4878, 0.0077], ["O", 0.828, 0.0942, 0.8574], ["O", 0.6374, 0.3431, 0.737], ["O", 0.5169, 0.5725, 0.5792], ["O", 0.3828, 0.9044, 0.9853], ["O", 0.5947, 0.64, 0.4759], ["O", 0.683, 0.6382, 0.8692], ["O", 0.7028, 0.5324, 0.9563], ["O", 0.8796, 0.3838, 0.9838], ["O", 0.5508, 0.9717, 0.7251], ["O", 0.7484, 0.9467, 0.6578], ["O", 0.8173, 0.9855, 0.9512], ["Mg", 0.1379, 0.0645, 0.6561], ["Mg", 0.9517, 0.3149, 0.6732], ["O", 0.0049, 0.9351, 0.6812], ["O", 0.5993, 0.8054, 0.5448], ["Mg", 0.1409, 0.2321, 0.7361], ["O", 0.1903, 0.0654, 0.7231], ["Hf", 0.013, 0.1414, 0.842], ["O", 0.2545, 0.3541, 0.865], ["Mg", 0.7959, 0.3677, 0.5312], ["O", 0.1301, 0.6442, 0.9876], ["O", 0.0069, 0.3049, 0.8719], ["O", 0.0365, 0.5415, 0.4914], ["Mg", 0.4255, 0.6885, 0.7201], ["Mg", 0.4486, 0.8959, 0.5343], ["Mg", 0.5799, 0.1349, 0.7532], ["O", 0.7034, 0.2798, 0.915], ["Hf", 0.6654, 0.6353, 0.5454], ["Mg", 0.8635, 0.8848, 0.5286], ["Mg", 0.0551, 0.7852, 0.8869], ["O", 0.3955, 0.3835, 0.7899], ["O", 0.7416, 0.214, 0.4969], ["Hf", 0.8853, 0.1402, 0.5889], ["Hf", 0.8702, 0.0409, 0.6981], ["O", 0.3641, 0.9701, 0.7875], ["O", 0.7285, 0.5643, 0.7859], ["O", 0.6494, 0.4587, 0.5141], ["O", 0.257, 0.5763, 0.8414], ["O", 0.121, 0.1195, 0.4657], ["O", 0.3516, 0.7716, 0.5697], ["Mg", 0.1933, 0.7543, 0.735], ["Hf", 0.804, 0.2883, 0.7542], ["O", 0.0752, 0.4657, 0.7959], ["O", 0.4188, 0.4793, 0.5052], ["O", 0.8596, 0.1705, 0.6519], ["O", 0.0218, 0.6044, 0.8898], ["O", 0.6769, 0.4986, 0.6513], ["Mg", 0.8773, 0.3117, 0.9178], ["O", 0.2229, 0.8122, 0.8774], ["Mg", 0.6315, 0.1366, 0.5354], ["O", 0.112, 0.2502, 0.6552], ["Mg", 0.3835, 0.3181, 0.537], ["O", 0.0081, 0.2557, 0.5616], ["O", 0.8287, 0.5385, 0.5628], ["Mg", 0.6665, 0.196, 0.8602], ["Mg", 0.392, 0.4626, 0.8577], ["Hf", 0.3655, 0.8372, 0.6339], ["Mg", 0.809, 0.981, 0.7897], ["O", 0.3856, 0.0146, 0.8849], ["Mg", 0.0044, 0.8604, 0.6189], ["Hf", 0.4203, 0.3596, 0.7243], ["O", 0.9735, 0.0312, 0.7922], ["O", 0.6106, 0.0147, 0.8928], ["Hf", 0.6593, 0.8407, 0.7054], ["O", 0.8367, 0.4654, 0.8845], ["Mg", 0.951, 0.6415, 0.5298], ["Mg", 0.5256, 0.6917, 0.897], ["O", 0.9584, 0.9755, 0.4916], ["O", 0.9597, 0.2176, 0.7275], ["Mg", 0.0185, 0.0307, 0.9467], ["Mg", 0.1451, 0.9972, 0.7804], ["Hf", 0.362, 0.0092, 0.7202], ["O", 0.4624, 0.5363, 0.9105], ["O", 0.348, 0.6483, 0.6548], ["O", 0.8187, 0.8844, 0.7355], ["O", 0.4997, 0.2155, 0.5682], ["O", 0.0043, 0.7969, 0.5555], ["Hf", 0.8448, 0.6323, 0.9092], ["Hf", 0.1846, 0.8415, 0.5522], ["Mg", 0.251, 0.4931, 0.7788], ["Mg", 0.0007, 0.5249, 0.7444], ["O", 0.4868, 0.9578, 0.5965], ["O", 0.9699, 0.6977, 0.6386], ["Hf", 0.6528, 0.8819, 0.6019], ["Mg", 0.2273, 0.9701, 0.904], ["O", 0.7672, 0.001, 0.5668], ["Mg", 0.3343, 0.5982, 0.5476], ["Hf", 0.1054, 0.4563, 0.8589], ["O", 0.7536, 0.1137, 0.7473], ["Hf", 0.582, 0.4103, 0.9281], ["O", 0.2712, 0.2628, 0.4958], ["O", 0.7453, 0.2612, 0.5809], ["O", 0.4619, 0.3678, 0.6499], ["O", 0.594, 0.1, 0.9832], ["Mg", 0.1635, 0.1536, 0.5318], ["Mg", 0.1496, 0.6343, 0.6396], ["Hf", 0.8411, 0.5775, 0.6289], ["O", 0.874, 0.797, 0.8826], ["Mg", 0.6401, 0.7277, 0.8102], ["O", 0.4736, 0.7757, 0.8408], ["Mg", 0.3177, 0.2426, 0.8216], ["O", 0.8995, 0.69, 0.9683], ["Mg", 0.596, 0.304, 0.6101], ["O", 0.533, 0.0279, 0.4977], ["O", 0.5922, 0.7163, 0.7463], ["Hf", 0.7153, 0.4643, 0.8388], ["O", 0.3177, 0.0177, 0.6502], ["O", 0.8787, 0.3788, 0.4687], ["O", 0.1568, 0.8259, 0.7898], ["O", 0.7844, 0.3066, 0.8162], ["O", 0.1645, 0.1707, 0.8039], ["O", 0.8025, 0.7303, 0.5028], ["O", 0.8599, 0.4398, 0.7208], ["O", 0.5652, 0.3879, 0.8603], ["O", 0.5015, 0.5292, 0.7107], ["Mg", 0.3711, 0.1057, 0.5934], ["Hf", 0.4915, 0.54, 0.6414], ["Mg", 0.491, 0.9884, 0.9371], ["O", 0.4297, 0.182, 0.726], ["O", 0.2055, 0.5157, 0.5914], ["O", 0.243, 0.38, 0.7259], ["O", 0.0653, 0.0243, 0.8844], ["O", 0.9715, 0.4465, 0.6327], ["O", 0.0259, 0.0282, 0.6006], ["O", 0.1803, 0.8134, 0.6191], ["O", 0.0562, 0.851, 0.9476], ["O", 0.5491, 0.7886, 0.6534], ["Hf", 0.494, 0.9733, 0.8364], ["O", 0.9849, 0.2032, 0.9572], ["Hf", 0.7736, 0.9492, 0.8869], ["O", 0.781, 0.6727, 0.6927], ["O", 0.312, 0.652, 0.764], ["Hf", 0.1243, 0.3506, 0.6014], ["O", 0.0687, 0.6554, 0.7137], ["O", 0.7422, 0.7207, 0.5998], ["Mg", 0.9361, 0.7669, 0.6995], ["O", 0.2602, 0.0011, 0.5475], ["O", 0.4748, 0.3052, 0.9636], ["O", 0.3296, 0.8348, 0.7031], ["O", 0.1964, 0.0476, 0.9608], ["Hf", 0.2902, 0.7476, 0.8238], ["O", 0.2566, 0.2462, 0.5795], ["O", 0.3865, 0.8749, 0.4698], ["O", 0.5496, 0.1353, 0.8159], ["O", 0.6876, 0.8972, 0.8255], ["O", 0.2249, 0.723, 0.5034], ["Hf", 0.6849, 0.5405, 0.7223], ["O", 0.5421, 0.796, 0.9474]]}, "structure_after_r2scan": {"lattice_angstrom": [[11.106, 0.0, 0.0], [0.0, 11.106, 0.0], [0.0, 0.0, 31.025]], "sites_fractional": [["Si", 0.0225, 0.0137, 0.4446], ["Ge", 0.229, 0.2274, 0.4416], ["Si", 0.9861, 0.4717, 0.4479], ["Ge", 0.2821, 0.7537, 0.4456], ["Si", 0.487, 0.9755, 0.4489], ["Ge", 0.7799, 0.2583, 0.4449], ["Si", 0.5591, 0.4833, 0.4764], ["Ge", 0.7323, 0.7167, 0.4472], ["Si", 0.1199, 0.3729, 0.4006], ["Ge", 0.3826, 0.1164, 0.4032], ["Si", 0.1288, 0.8678, 0.4045], ["Ge", 0.401, 0.599, 0.4064], ["Si", 0.62, 0.3732, 0.4112], ["Ge", 0.8882, 0.12, 0.3991], ["Si", 0.6225, 0.8692, 0.4045], ["Ge", 0.8788, 0.611, 0.4023], ["Si", 0.0032, 0.2504, 0.3554], ["Ge", 0.2467, 0.9966, 0.3578], ["Si", 0.0016, 0.7477, 0.3592], ["Ge", 0.2498, 0.5047, 0.3589], ["Si", 0.5037, 0.2516, 0.3607], ["Ge", 0.7461, 0.9971, 0.3587], ["Si", 0.4985, 0.7442, 0.359], ["Ge", 0.7391, 0.4939, 0.3592], ["Si", 0.1223, 0.125, 0.3132], ["Ge", 0.3778, 0.375, 0.3132], ["Si", 0.1223, 0.625, 0.3132], ["Ge", 0.3778, 0.875, 0.3132], ["Si", 0.6223, 0.125, 0.3132], ["Ge", 0.8778, 0.375, 0.3132], ["Si", 0.6223, 0.625, 0.3132], ["Ge", 0.8778, 0.875, 0.3132], ["Si", 0.0027, 0.0, 0.2685], ["Ge", 0.2472, 0.25, 0.2685], ["Si", 0.0027, 0.5, 0.2685], ["Ge", 0.2472, 0.75, 0.2685], ["Si", 0.5027, 0.0, 0.2685], ["Ge", 0.7472, 0.25, 0.2685], ["Si", 0.5027, 0.5, 0.2685], ["Ge", 0.7472, 0.75, 0.2685], ["Si", 0.1223, 0.375, 0.2237], ["Ge", 0.3778, 0.125, 0.2237], ["Si", 0.1223, 0.875, 0.2237], ["Ge", 0.3778, 0.625, 0.2237], ["Si", 0.6223, 0.375, 0.2237], ["Ge", 0.8778, 0.125, 0.2237], ["Si", 0.6223, 0.875, 0.2237], ["Ge", 0.8778, 0.625, 0.2237], ["Si", 0.0027, 0.25, 0.179], ["Ge", 0.2472, 0.0, 0.179], ["Si", 0.0027, 0.75, 0.179], ["Ge", 0.2472, 0.5, 0.179], ["Si", 0.5027, 0.25, 0.179], ["Ge", 0.7472, 0.0, 0.179], ["Si", 0.5027, 0.75, 0.179], ["Ge", 0.7472, 0.5, 0.179], ["Si", 0.1223, 0.125, 0.1342], ["Ge", 0.3778, 0.375, 0.1342], ["Si", 0.1223, 0.625, 0.1342], ["Ge", 0.3778, 0.875, 0.1342], ["Si", 0.6223, 0.125, 0.1342], ["Ge", 0.8778, 0.375, 0.1342], ["Si", 0.6223, 0.625, 0.1342], ["Ge", 0.8778, 0.875, 0.1342], ["Si", 0.0003, 0.001, 0.0892], ["Ge", 0.241, 0.2569, 0.0883], ["Si", 0.0071, 0.5007, 0.0873], ["Ge", 0.2539, 0.7419, 0.0885], ["Si", 0.5017, 0.0042, 0.0892], ["Ge", 0.7487, 0.2469, 0.0922], ["Si", 0.5005, 0.503, 0.0865], ["Ge", 0.744, 0.7548, 0.0883], ["Si", 0.1304, 0.3881, 0.0396], ["Ge", 0.3716, 0.1293, 0.0453], ["Si", 0.1161, 0.8646, 0.0481], ["Ge", 0.3761, 0.6193, 0.0362], ["Si", 0.6162, 0.3561, 0.0468], ["Ge", 0.8775, 0.1328, 0.045], ["Si", 0.6197, 0.8786, 0.0431], ["Ge", 0.8671, 0.6213, 0.0436], ["Si", 0.9799, 0.2766, 0.0014], ["Ge", 0.2536, 0.985, 0.0052], ["Si", 0.0449, 0.752, 0.989], ["Ge", 0.2388, 0.5129, 0.9827], ["Si", 0.5187, 0.218, 0.9997], ["Ge", 0.7372, 0.0191, 0.9985], ["Si", 0.4788, 0.785, 0.9968], ["Ge", 0.7587, 0.468, 0.0063], ["O", 0.8261, 0.0897, 0.849], ["O", 0.6406, 0.3566, 0.7359], ["O", 0.5269, 0.5673, 0.5771], ["O", 0.3825, 0.8971, 0.9838], ["O", 0.6035, 0.6304, 0.4729], ["O", 0.6945, 0.6371, 0.8712], ["O", 0.711, 0.5262, 0.9537], ["O", 0.8834, 0.3821, 0.9824], ["O", 0.5604, 0.9837, 0.7163], ["O", 0.7615, 0.9301, 0.6495], ["O", 0.8187, 0.9958, 0.9484], ["Mg", 0.147, 0.0644, 0.6477], ["Mg", 0.9515, 0.3212, 0.6704], ["O", 0.0222, 0.9415, 0.6784], ["O", 0.6065, 0.7972, 0.541], ["Mg", 0.1596, 0.2539, 0.7153], ["O", 0.2015, 0.0828, 0.7213], ["Hf", 0.0127, 0.1422, 0.8398], ["O", 0.257, 0.3639, 0.8639], ["Mg", 0.8137, 0.3589, 0.5323], ["O", 0.1453, 0.6515, 0.9844], ["O", 0.0139, 0.301, 0.8693], ["O", 0.0426, 0.538, 0.4884], ["Mg", 0.4392, 0.7028, 0.721], ["Mg", 0.4578, 0.8887, 0.5305], ["Mg", 0.5886, 0.1369, 0.7495], ["O", 0.7148, 0.2855, 0.909], ["Hf", 0.6767, 0.6282, 0.5426], ["Mg", 0.8662, 0.8816, 0.5259], ["Mg", 0.0624, 0.787, 0.8926], ["O", 0.3948, 0.3883, 0.7895], ["O", 0.7529, 0.2097, 0.4977], ["Hf", 0.8807, 0.1341, 0.5921], ["Hf", 0.9167, 0.0573, 0.7101], ["O", 0.3846, 0.9725, 0.7827], ["O", 0.7389, 0.5717, 0.7852], ["O", 0.6627, 0.452, 0.5134], ["O", 0.2551, 0.5856, 0.8398], ["O", 0.1207, 0.1129, 0.4633], ["O", 0.3587, 0.7681, 0.5662], ["Mg", 0.2008, 0.7595, 0.7321], ["Hf", 0.8079, 0.303, 0.7517], ["O", 0.0769, 0.472, 0.7966], ["O", 0.43, 0.4712, 0.5023], ["O", 0.8762, 0.1617, 0.656], ["O", 0.0316, 0.6079, 0.8964], ["O", 0.686, 0.5136, 0.6512], ["Mg", 0.888, 0.3129, 0.9172], ["O", 0.2223, 0.8276, 0.8745], ["Mg", 0.6358, 0.1313, 0.5331], ["O", 0.1168, 0.2533, 0.6529], ["Mg", 0.3808, 0.3155, 0.5338], ["O", 0.9937, 0.261, 0.5622], ["O", 0.8413, 0.535, 0.5618], ["Mg", 0.685, 0.2128, 0.8519], ["Mg", 0.3959, 0.4703, 0.8537], ["Hf", 0.3724, 0.8387, 0.6303], ["Mg", 0.8063, 0.9967, 0.7894], ["O", 0.3959, 0.026, 0.8814], ["Mg", 0.0105, 0.8633, 0.6151], ["Hf", 0.4357, 0.3702, 0.7241], ["O", 0.9773, 0.05, 0.7794], ["O", 0.6133, 0.9678, 0.8938], ["Hf", 0.677, 0.8542, 0.7001], ["O", 0.8584, 0.4721, 0.8823], ["Mg", 0.959, 0.6388, 0.5268], ["Mg", 0.5341, 0.6938, 0.8961], ["O", 0.9536, 0.9662, 0.4855], ["O", 0.9758, 0.2423, 0.7275], ["Mg", 0.0175, 0.0301, 0.9471], ["Mg", 0.1567, 0.0086, 0.7773], ["Hf", 0.3722, 0.0159, 0.7166], ["O", 0.471, 0.5354, 0.9063], ["O", 0.3475, 0.6506, 0.6493], ["O", 0.8299, 0.9022, 0.7334], ["O", 0.4993, 0.2144, 0.5639], ["O", 0.0117, 0.796, 0.5518], ["Hf", 0.8532, 0.6271, 0.9143], ["Hf", 0.1925, 0.8379, 0.5477], ["Mg", 0.2515, 0.5016, 0.7758], ["Mg", 0.9942, 0.5379, 0.7475], ["O", 0.4923, 0.9548, 0.5924], ["O", 0.9848, 0.6999, 0.6366], ["Hf", 0.6582, 0.8751, 0.5985], ["Mg", 0.2283, 0.9942, 0.8947], ["O", 0.7693, 0.9994, 0.5639], ["Mg", 0.3423, 0.5957, 0.5423], ["Hf", 0.1089, 0.4629, 0.8597], ["O", 0.7629, 0.1294, 0.7444], ["Hf", 0.5852, 0.4083, 0.9245], ["O", 0.261, 0.2635, 0.4949], ["O", 0.7453, 0.2565, 0.5834], ["O", 0.4718, 0.377, 0.6486], ["O", 0.594, 0.0992, 0.9797], ["Mg", 0.1603, 0.1451, 0.5302], ["Mg", 0.1642, 0.6367, 0.6318], ["Hf", 0.8512, 0.5833, 0.6274], ["O", 0.8757, 0.7906, 0.8881], ["Mg", 0.649, 0.7303, 0.8073], ["O", 0.4792, 0.7746, 0.8383], ["Mg", 0.3173, 0.2483, 0.8225], ["O", 0.9096, 0.681, 0.986], ["Mg", 0.5898, 0.307, 0.6058], ["O", 0.5377, 0.0241, 0.4947], ["O", 0.6074, 0.7278, 0.7433], ["Hf", 0.7281, 0.4754, 0.8389], ["O", 0.3248, 0.0214, 0.6464], ["O", 0.8848, 0.3755, 0.4663], ["O", 0.1683, 0.8387, 0.786], ["O", 0.7978, 0.3186, 0.8137], ["O", 0.1805, 0.1442, 0.8165], ["O", 0.8096, 0.7237, 0.5001], ["O", 0.8623, 0.4528, 0.7176], ["O", 0.5766, 0.3925, 0.8553], ["O", 0.5077, 0.5427, 0.7092], ["Mg", 0.3755, 0.1015, 0.5884], ["Hf", 0.499, 0.5504, 0.6397], ["Mg", 0.4888, 0.9781, 0.9364], ["O", 0.4381, 0.1916, 0.7236], ["O", 0.2079, 0.5125, 0.5845], ["O", 0.2583, 0.3973, 0.721], ["O", 0.0452, 0.0185, 0.8832], ["O", 0.9804, 0.4499, 0.6305], ["O", 0.0332, 0.0313, 0.5951], ["O", 0.188, 0.8186, 0.6146], ["O", 0.0406, 0.8494, 0.9512], ["O", 0.5542, 0.7824, 0.6506], ["Hf", 0.5068, 0.9712, 0.8349], ["O", 0.9949, 0.2058, 0.956], ["Hf", 0.7828, 0.9459, 0.8851], ["O", 0.7926, 0.6862, 0.6906], ["O", 0.32, 0.66, 0.7626], ["Hf", 0.1228, 0.352, 0.5971], ["O", 0.0668, 0.6643, 0.7174], ["O", 0.7545, 0.7183, 0.5955], ["Mg", 0.9473, 0.7765, 0.6961], ["O", 0.2658, 0.9978, 0.5435], ["O", 0.4798, 0.3005, 0.9586], ["O", 0.3378, 0.8403, 0.6999], ["O", 0.1991, 0.039, 0.9559], ["Hf", 0.2931, 0.7555, 0.8223], ["O", 0.252, 0.2391, 0.5775], ["O", 0.3906, 0.8707, 0.4665], ["O", 0.5748, 0.127, 0.813], ["O", 0.699, 0.8934, 0.8223], ["O", 0.234, 0.7164, 0.5001], ["Hf", 0.6921, 0.5572, 0.7197], ["O", 0.5414, 0.7804, 0.9495]]}, "definitions": "The barrier for holes is the channel's valence edge less the insulator's, and that for electrons is the insulator's conduction edge less the channel's. By our own rule, the glass's valence edge passes over one filled level for every 20 anions, which in oxides usually puts it 0.2 to 0.7 eV under the highest, and with nitrogen can put it further. Its conduction edge passes over up to as many empty levels that are spread over fewer than ten atoms.", "run_times": ["r²SCAN and HSE06 on the channel's crystal in our DFT code (8 atoms): 40 s on 16 vCPUs (AMD EPYC).", "melt, quench and vibrations of the glass with PET-MAD, 6 runs (113 atoms): 3,678 to 3,972 s each on 4 vCPUs (AMD EPYC).", "r²SCAN relaxation of the glass in our DFT code, 6 runs (113 atoms): 161 to 482 s each on 16 vCPUs (AMD EPYC, Intel Xeon).", "levels of the glass in our DFT code, once with HSE06 and twice with dielectric-dependent PBE0, 6 runs (113 atoms): 420 to 601 s each on 16 vCPUs (AMD EPYC).", "melt and quench of the insulator on the channel with PET-MAD, 10 runs (236 atoms): 1,159 to 1,449 s each on 16 vCPUs (AMD EPYC).", "r²SCAN relaxation of the stack in our DFT code, 10 runs (236 atoms): 202 to 686 s each on 16 vCPUs (AMD EPYC, Intel Xeon)."]}